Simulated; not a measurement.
{"material": "TiAl₃ on GaN(0001)", "family": "contacts to nitride semiconductors", "design": {"semiconductor": "GaN", "face": "(0001)", "contact": "TiAl3"}, "name": "TiAl₃ on GaN(0001)", "semiconductor": "GaN", "semiconductor_face": "(0001)", "contact": "TiAl3", "contact_structure": "D0₂₂", "contact_space_group": "I4/mmm", "spin": "none, so any magnetic order is left out", "terminating_element": null, "segregated_element": null, "method": "Periodic cells of alternating semiconductor and contact, each with two interfaces and its own orientation of the contact, which takes the strain. The learned potential PET-MAD chose each cell's endings and arrangement. Our DFT code then relaxed all but the semiconductor's middle in r²SCAN (PAW, 480 eV). A barrier joins r²SCAN's Fermi level to the bulk's HSE06 band edges through the electrostatic potential in that middle, with spin–orbit coupling in the valence edge. It is the named face's, and the interface energy is the mean of that face's and the opposite one's. The interface energy is against the bulk semiconductor and the strained contact, whose strain energy is the learned potential's, at the chemical potentials given, which are in the middle of any range that is left free, and against the pure element for any added atoms. That with no reservoir has each cell at the potentials that favour it least, of those that the two crystals allow. A relaxation has settled once its forces are under 0.12 eV/Å and the next step promises under 0.03 eV, or once they are under 0.35 eV/Å and two steps have gained under 0.03 eV.", "check_against_measurements": {"summary": "This method failed its comparison with measurements on such contacts. Against published electron barriers of 13 contacts on GaN and AlN, it was 1.16 eV off (root mean square), though studies of n-type and p-type layers differ by more than that among themselves. Within one study, the difference between two contacts was 1.00 eV off, which is worse than the 0.42 eV of predicting none. AlGaN₂, BN, most compounds and interface energies are unchecked. That comparison came before the search was made to favour stoichiometric faces, and a rerun of most of its cases was still worse than predicting none. The calculated gaps of GaN and AlN are 3.15 and 5.61 eV, against a measured 3.43 (Liu et al., MRS Proceedings) and 6.02 (Physical Review B 82, 075208, 2010). So these values are this method's, and aren't known to be a real contact's.", "properties": {}}, "notes": ["on this polar face the barrier is rough, as the potential's slope in the semiconductor's middle is followed in a straight line to the face", "every interface is clean and at 0 K; the search lets the outer 3 to 4 Å of each crystal mix, which for a reactive metal can take up most or all of the contact, as that may be only 11 Å thick", "the search is short and can miss the lowest arrangement, and the barriers have no image lowering or band bending", "the k-mesh is shifted to leave out the zone's centre, so states at a band's very edge aren't sampled; a negative barrier means that the Fermi level lies in the band, and its size is rough", "VASP supplied the band edges' small steps from the k-mesh to the true extrema, and the spin–orbit shift", "in choosing the cells, any more or less N than a stoichiometric face has was priced at whichever end of the semiconductor's range of chemical potentials favours it least", "the search could add or remove outer atoms, so the element that meets the contact needn't be the one that usually ends this face"], "caution": "Some of these results are doubtful; see the notes after them.", "electron_barrier_eV": 0.19, "hole_barrier_eV": 2.97, "hse06_band_gap_eV": 3.15, "interface_energy_J_per_m2": -0.94, "interface_energy_with_no_reservoir_J_per_m2": -0.05, "values_are": "means over the cells", "cells_without_a_result": 0, "barrier_standard_error_eV": 0.27, "barrier_standard_error_is": "from the 0.27 eV by which such a contact's cells usually scatter", "chemical_potentials_against_the_elements_eV": {"Ga": -0.65, "N": -0.65, "Ti": -0.87, "Al": -0.29}, "cells": [{"contact_face": "(001)", "contact_strains_percent": [2.1, -1.7], "area_angstrom2": 44.0, "formula": "Al35Ga38N45Ti12", "electron_barrier_eV": 0.19, "hole_barrier_eV": 2.97, "interface_energy_J_per_m2": -0.94, "rough_electron_barrier_at_the_opposite_face_eV": 1.37, "k_mesh": [6, 4, 1], "largest_force_eV_per_angstrom": 0.097, "relaxation_settled": true, "thickest_mixed_layer_angstrom": 0.6, "contact_atoms": 47, "contact_atoms_over_3.6_angstrom_from_the_semiconductors": 30, "structure_from_the_learned_potential": {"lattice_angstrom": [[0.0, 5.523, 0.0], [-7.971, -2.761, 0.0], [-0.074, 0.558, 38.362]], "species": ["Ti", "Ti", "Al", "Al", "Ti", "Al", "Al", "Al", "Al", "Al", "N", "N", "N", "N", "N", "Al", "Al", "Ga", "Ga", "Ga", "N", "N", "N", "N", "N", "Ga", "Ga", "Ga", "Ga", "Ga", "N", "N", "N", "N", "N", "Ga", "Ga", "Ga", "Ga", "Ga", "N", "N", "N", "N", "N", "Ga", "Ga", "Ga", "Ga", "Ga", "N", "N", "N", "N", "N", "Ga", "Ga", "Ga", "Ga", "Ga", "N", "N", "N", "N", "N", "Ga", "Ga", "Ga", "Ga", "Ga", "N", "N", "N", "N", "N", "Ga", "Ga", "Ga", "Ga", "Ga", "N", "N", "N", "N", "Ga", "Ga", "Ga", "N", "Ga", "Ga", "Al", "N", "N", "N", "N", "N", "Al", "Ti", "Ti", "Ti", "Al", "Al", "Al", "Al", "Al", "Al", "Ti", "Ti", "Ti", "Al", "Al", "Al", "Al", "Al", "Al", "Al", "Al", "Al", "Ti", "Ti", "Ti", "Al", "Al", "Al", "Al", "Al", "Al", "Al", "Al", "Al"], "cartesian_positions_angstrom": [[-0.475, 1.56, -14.566], [-5.891, 1.557, -14.569], [-5.799, -1.23, -14.58], [-0.569, 4.295, -14.581], [-3.182, 4.104, -14.47], [-3.187, 1.373, -14.536], [-4.651, 2.653, -12.513], [-1.72, 2.657, -12.513], [-6.706, 0.15, -12.511], [-7.641, 2.916, -12.51], [-6.362, -0.025, -10.668], [-0.009, 5.497, -10.667], [-4.776, 2.804, -10.651], [-1.593, 2.804, -10.651], [-3.185, -0.028, -10.547], [-1.635, 4.63, -10.061], [-4.734, -0.892, -10.061], [-3.185, 1.784, -10.014], [-0.012, 1.841, -9.995], [-6.359, 1.84, -9.996], [-1.573, 4.6, -8.145], [-4.798, -0.922, -8.146], [-0.001, 1.836, -8.073], [-6.37, 1.836, -8.074], [-3.186, 1.86, -8.071], [-3.186, -0.008, -7.501], [-0.01, 5.51, -7.448], [-6.362, -0.012, -7.448], [-1.594, 2.781, -7.451], [-4.777, 2.781, -7.452], [-6.373, -0.0, -5.502], [-3.187, -0.004, -5.528], [-4.783, 2.765, -5.502], [-0.001, -0.001, -5.501], [-1.591, 2.765, -5.502], [0.002, 1.842, -4.867], [-4.775, -0.918, -4.868], [-6.375, 1.843, -4.867], [-1.598, 4.605, -4.868], [-3.187, 1.836, -4.876], [0.0, 1.841, -2.917], [-4.783, -0.92, -2.917], [-6.377, 1.841, -2.917], [-1.594, 4.602, -2.917], [-3.188, 1.841, -2.917], [-6.377, 0.0, -2.277], [-3.188, 0.0, -2.277], [-4.783, 2.761, -2.277], [0.0, 0.0, -2.277], [-1.594, 2.761, -2.277], [-6.377, 0.0, -0.32], [-3.188, 0.0, -0.32], [-4.783, 2.761, -0.32], [0.0, 0.0, -0.32], [-1.594, 2.761, -0.32], [0.0, 1.841, 0.32], [-4.783, -0.92, 0.32], [-6.377, 1.841, 0.32], [-1.594, 4.602, 0.32], [-3.188, 1.841, 0.32], [0.0, 1.841, 2.277], [-4.783, -0.92, 2.277], [-6.377, 1.841, 2.277], [-1.594, 4.602, 2.277], [-3.188, 1.841, 2.277], [-6.377, 0.0, 2.917], [-3.188, 0.0, 2.917], [-4.783, 2.761, 2.917], [0.0, 0.0, 2.917], [-1.594, 2.761, 2.917], [-6.38, -0.0, 4.886], [-3.191, 0.0, 4.885], [-4.784, 2.759, 4.886], [-0.003, -0.002, 4.885], [-1.597, 2.759, 4.886], [-0.002, 1.839, 5.496], [-4.785, -0.921, 5.495], [-6.379, 1.84, 5.495], [-1.598, 4.602, 5.496], [-3.191, 1.84, 5.499], [-6.382, 1.838, 7.473], [-3.193, 1.841, 7.479], [-1.598, 4.6, 7.47], [-0.008, 1.836, 7.476], [-6.384, -0.002, 8.071], [-4.79, 2.762, 8.074], [-3.192, -0.002, 8.087], [-4.788, -0.922, 7.47], [-7.975, -2.767, 8.076], [-1.599, 2.763, 8.076], [-4.784, -0.889, 10.718], [-6.374, -0.021, 10.05], [-0.018, 5.498, 10.058], [-1.598, 2.797, 10.063], [-3.194, -0.025, 10.062], [-4.798, 2.797, 10.058], [-1.607, 4.631, 10.732], [-7.977, -0.918, 10.806], [-3.201, 1.857, 10.8], [-6.376, 1.846, 10.845], [-4.577, 0.665, 13.14], [-1.929, 0.678, 13.159], [-1.973, 3.427, 13.21], [-4.547, 3.42, 13.206], [-7.288, 0.601, 13.218], [-7.205, -2.148, 13.223], [-5.909, 2.014, 15.252], [-3.257, -0.693, 15.274], [-0.6, 2.021, 15.26], [-3.257, 2.052, 15.299], [-0.609, 4.787, 15.29], [-5.907, -0.738, 15.289], [-4.582, 3.417, 17.419], [-1.926, 0.658, 17.423], [-7.244, 0.651, 17.418], [-4.585, 0.656, 17.424], [-1.93, 3.418, 17.422], [-7.236, -2.111, 17.419], [-0.601, 4.806, 19.547], [-5.911, -0.718, 19.547], [-3.255, 2.015, 19.562], [-5.915, 2.043, 19.566], [-3.258, -0.743, 19.567], [-0.601, 2.044, 19.567], [-7.242, -2.044, 21.687], [-4.58, 0.631, 21.703], [-1.932, 3.392, 21.703], [-7.24, 0.718, 21.688], [-4.579, 3.392, 21.704], [-1.931, 0.63, 21.706]]}, "structure_relaxed_in_r2scan": {"lattice_angstrom": [[0.0, 5.523, 0.0], [-7.971, -2.761, 0.0], [-0.053, 0.54, 38.311]], "species": ["Ti", "Ti", "Al", "Al", "Ti", "Al", "Al", "Al", "Al", "Al", "N", "N", "N", "N", "N", "Al", "Al", "Ga", "Ga", "Ga", "N", "N", "N", "N", "N", "Ga", "Ga", "Ga", "Ga", "Ga", "N", "N", "N", "N", "N", "Ga", "Ga", "Ga", "Ga", "Ga", "N", "N", "N", "N", "N", "Ga", "Ga", "Ga", "Ga", "Ga", "N", "N", "N", "N", "N", "Ga", "Ga", "Ga", "Ga", "Ga", "N", "N", "N", "N", "N", "Ga", "Ga", "Ga", "Ga", "Ga", "N", "N", "N", "N", "N", "Ga", "Ga", "Ga", "Ga", "Ga", "N", "N", "N", "N", "Ga", "Ga", "Ga", "N", "Ga", "Ga", "Al", "N", "N", "N", "N", "N", "Al", "Ti", "Ti", "Ti", "Al", "Al", "Al", "Al", "Al", "Al", "Ti", "Ti", "Ti", "Al", "Al", "Al", "Al", "Al", "Al", "Al", "Al", "Al", "Ti", "Ti", "Ti", "Al", "Al", "Al", "Al", "Al", "Al", "Al", "Al", "Al"], "cartesian_positions_angstrom": [[-0.48, 1.558, -14.553], [-5.906, 1.563, -14.552], [-5.814, -1.23, -14.596], [-0.573, 4.288, -14.593], [-3.196, 4.186, -14.393], [-3.193, 1.444, -14.543], [-4.677, 2.653, -12.498], [-1.7, 2.645, -12.499], [-6.623, 0.157, -12.506], [-7.707, 2.915, -12.51], [-6.358, -0.032, -10.664], [-0.014, 5.49, -10.668], [-4.782, 2.804, -10.648], [-1.591, 2.804, -10.651], [-3.186, -0.024, -10.536], [-1.641, 4.63, -10.061], [-4.732, -0.893, -10.059], [-3.187, 1.789, -10.012], [-0.009, 1.835, -10.001], [-6.364, 1.836, -9.998], [-1.573, 4.596, -8.139], [-4.8, -0.926, -8.137], [-0.002, 1.833, -8.072], [-6.372, 1.834, -8.07], [-3.187, 1.859, -8.061], [-3.186, -0.01, -7.504], [-0.009, 5.509, -7.45], [-6.365, -0.014, -7.45], [-1.593, 2.777, -7.452], [-4.78, 2.777, -7.452], [-6.374, -0.002, -5.5], [-3.188, -0.005, -5.526], [-4.784, 2.764, -5.499], [-0.001, -0.002, -5.5], [-1.591, 2.764, -5.499], [0.001, 1.841, -4.871], [-4.776, -0.919, -4.872], [-6.376, 1.841, -4.871], [-1.599, 4.604, -4.872], [-3.188, 1.835, -4.881], [0.0, 1.841, -2.917], [-4.783, -0.92, -2.917], [-6.377, 1.841, -2.917], [-1.594, 4.602, -2.917], [-3.188, 1.841, -2.917], [-6.377, 0.0, -2.277], [-3.188, 0.0, -2.277], [-4.783, 2.761, -2.277], [0.0, 0.0, -2.277], [-1.594, 2.761, -2.277], [-6.377, 0.0, -0.32], [-3.188, 0.0, -0.32], [-4.783, 2.761, -0.32], [0.0, 0.0, -0.32], [-1.594, 2.761, -0.32], [0.0, 1.841, 0.32], [-4.783, -0.92, 0.32], [-6.377, 1.841, 0.32], [-1.594, 4.602, 0.32], [-3.188, 1.841, 0.32], [0.0, 1.841, 2.277], [-4.783, -0.92, 2.277], [-6.377, 1.841, 2.277], [-1.594, 4.602, 2.277], [-3.188, 1.841, 2.277], [-6.377, 0.0, 2.917], [-3.188, 0.0, 2.917], [-4.783, 2.761, 2.917], [0.0, 0.0, 2.917], [-1.594, 2.761, 2.917], [-6.383, -0.004, 4.881], [-3.193, -0.004, 4.881], [-4.788, 2.757, 4.881], [-0.005, -0.004, 4.881], [-1.598, 2.758, 4.881], [-0.005, 1.836, 5.508], [-4.789, -0.924, 5.506], [-6.383, 1.836, 5.506], [-1.599, 4.598, 5.506], [-3.194, 1.837, 5.504], [-6.388, 1.831, 7.472], [-3.198, 1.835, 7.467], [-1.601, 4.595, 7.471], [-0.01, 1.831, 7.476], [-6.388, -0.008, 8.103], [-4.794, 2.754, 8.092], [-3.198, -0.006, 8.1], [-4.795, -0.927, 7.47], [-7.978, -2.772, 8.106], [-1.606, 2.755, 8.095], [-4.781, -0.898, 10.731], [-6.379, -0.025, 10.072], [-0.024, 5.495, 10.076], [-1.608, 2.795, 10.061], [-3.203, -0.029, 10.049], [-4.804, 2.793, 10.054], [-1.624, 4.628, 10.745], [-8.002, -0.916, 10.842], [-3.21, 1.845, 10.813], [-6.377, 1.843, 10.866], [-4.558, 0.67, 13.113], [-1.907, 0.681, 13.117], [-1.95, 3.455, 13.204], [-4.531, 3.443, 13.195], [-7.27, 0.622, 13.203], [-7.184, -2.137, 13.206], [-5.895, 2.042, 15.231], [-3.244, -0.678, 15.261], [-0.586, 2.044, 15.238], [-3.24, 2.07, 15.286], [-0.587, 4.808, 15.291], [-5.898, -0.718, 15.288], [-4.573, 3.432, 17.389], [-1.914, 0.666, 17.391], [-7.232, 0.666, 17.389], [-4.572, 0.666, 17.391], [-1.918, 3.427, 17.395], [-7.229, -2.091, 17.391], [-0.595, 4.81, 19.512], [-5.897, -0.71, 19.51], [-3.246, 2.038, 19.539], [-5.903, 2.052, 19.516], [-3.246, -0.724, 19.526], [-0.588, 2.048, 19.521], [-7.232, -2.058, 21.629], [-4.578, 0.647, 21.651], [-1.92, 3.416, 21.656], [-7.236, 0.706, 21.628], [-4.573, 3.416, 21.652], [-1.914, 0.641, 21.652]]}}], "notes_on_the_results": {"notes": ["in cell 1 the two interfaces together hold much more N than the semiconductor's formula gives, as the search could add and remove atoms; a real contact with less N to draw on could have another barrier", "at electron barriers under 0.29 eV the Fermi level is inside r²SCAN's own conduction band, whose electrons may hold the barrier up", "a negative interface energy may mean that the two crystals gain by reacting, or may come from where a free chemical potential was put in its range. The barrier is that of the arrangements found, and another search could give a different one", "the search could add or remove atoms at the chemical potentials given, as if from a reservoir, and the interface energy includes what that gained; had the two crystals been their only source, with pure elements left over, the same cells would give −0.05 J/m², or less if those elements reacted in turn"]}, "run_times": ["structure search with the learned potential PET-MAD (130 atoms): 603 s on 16 vCPUs (AMD EPYC).", "r²SCAN relaxation in our DFT code (130 atoms): 208 s on 16 vCPUs (AMD EPYC).", "r²SCAN single point in our DFT code (130 atoms): 406 s on 16 vCPUs (AMD EPYC)."]}